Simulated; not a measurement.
{"material": "W on BP(001)", "family": "semiconductors under one contact", "design": {"semiconductor": "BP", "face": "(001)", "contact": "W"}, "name": "W on BP(001)", "semiconductor": "BP", "semiconductor_face": "(001)", "contact": "W", "contact_structure": "bcc", "contact_space_group": "Im-3m", "spin": "none, so any magnetic order is left out", "terminating_element": null, "segregated_element": null, "method": "Periodic cells of alternating semiconductor and contact, each with two interfaces and its own orientation of the contact, which takes the strain. The learned potential PET-MAD chose each cell's endings and arrangement. Our DFT code then relaxed all but the semiconductor's middle in r²SCAN (PAW, 480 eV). A barrier joins r²SCAN's Fermi level to the bulk's HSE06 band edges through the electrostatic potential in that middle, with spin–orbit coupling in the valence edge. It and the interface energy are means of the cell's two interfaces. The interface energy is against the bulk semiconductor and the strained contact, whose strain energy is the learned potential's, at the chemical potentials given, and against the pure element for any added atoms. A relaxation has settled once its forces are under 0.12 eV/Å and the next step promises under 0.03 eV, or once they are under 0.35 eV/Å and two steps have gained under 0.03 eV.", "check_against_measurements": {"summary": "The calculated electron barriers were compared with 84 published values, for cleanly laid metals and a few silicides on 16 semiconductors, and their difference between two semiconductors under one contact was 0.42 eV off (root mean square), or 0.38 eV without two partly finished cases. Diamond, SiC, GaN and ZnO were then set aside, as their barriers had been 0.6 to 1.2 eV off in separate checks of changing the contact, and on the other eleven it was 0.30 eV off, against 0.58 eV for predicting none, with barriers that were 0.16 eV too low on average, and nearly 0.4 eV on ZnS, ZnTe and CdTe. The difference between two contacts on one III–V crystal was worse than predicting none, and so was that between two nitrides or other such compounds on Si or Ge. On Ge, counting a later comparison, six of the seven contacts that were calculated under 0.35 eV measure 0.49 to 0.60. The ordered alloys, InAs, GaSb, AlSb, AlP, BP, BAs, BeTe, CdSe, the polar faces of CdS, compound contacts on any of these but Si and Ge, hole barriers, interface energies and the effect of changing the face are unchecked.", "properties": {"electron barrier": {"bar": "missed, with an error in a change of 0.42 eV, against a bar of 0.40 and 1.50 for predicting no change, once two partly finished cases are counted", "least_change_taken_as_resolved": "0.45 eV"}}, "failed": {"a barrier's change between two contacts on one III–V crystal": "an error in a change of 0.22 eV, against a bar of 0.40 and 0.17 for predicting no change", "a barrier's change between two nitrides or other such compounds on Si or Ge": "an error in a change of 0.36 eV, against a bar of 0.40 and 0.26 for predicting no change"}}, "notes": ["with one cell, the barrier is that of the arrangement found, and another search could give a different one", "every interface is clean and at 0 K; the search lets the outer 3 to 4 Å of each crystal mix, which for a reactive metal can take up most or all of the contact, as that may be only 11 Å thick", "the search is short and can miss the lowest arrangement, and the barriers have no image lowering or band bending", "the k-mesh is shifted to leave out the zone's centre, so states at a band's very edge aren't sampled; a negative barrier means that the Fermi level lies in the band, and its size is rough", "VASP supplied the band edges' small steps from the k-mesh to the true extrema, and the spin–orbit shift"], "caution": "Some of these results are doubtful; see the notes after them.", "electron_barrier_eV": 1.58, "hole_barrier_eV": 0.37, "hse06_band_gap_eV": 1.95, "interface_energy_J_per_m2": 1.46, "values_are": "means over the cells", "cells_without_a_result": 0, "barrier_standard_error_eV": 0.14, "barrier_standard_error_is": "from the 0.14 eV by which such a contact's cells usually scatter", "chemical_potentials_against_the_elements_eV": {"B": -0.48, "P": -0.48, "W": 0.0}, "cells": [{"contact_face": "(100)", "contact_strains_percent": [1.1, 1.1], "area_angstrom2": 41.1, "formula": "B44P48W32", "electron_barrier_eV": 1.58, "hole_barrier_eV": 0.37, "interface_energy_J_per_m2": 1.46, "k_mesh": [4, 4, 1], "largest_force_eV_per_angstrom": 0.091, "relaxation_settled": true, "thickest_mixed_layer_angstrom": 0.0, "contact_atoms": 32, "contact_atoms_over_3.6_angstrom_from_the_semiconductors": 24, "structure_from_the_learned_potential": {"lattice_angstrom": [[6.409, 0.0, 0.0], [0.0, 6.409, 0.0], [1.589, 1.577, 39.751]], "species": ["W", "W", "W", "W", "W", "W", "W", "W", "W", "W", "W", "W", "P", "P", "P", "P", "B", "B", "B", "B", "P", "P", "P", "P", "B", "B", "B", "B", "P", "P", "P", "P", "B", "B", "B", "B", "P", "P", "P", "P", "B", "B", "B", "B", "P", "P", "P", "P", "B", "B", "B", "B", "P", "P", "P", "P", "B", "B", "B", "B", "P", "P", "P", "P", "B", "B", "B", "B", "P", "P", "P", "P", "B", "B", "B", "B", "P", "P", "P", "P", "B", "B", "B", "B", "P", "P", "P", "P", "B", "B", "B", "B", "P", "P", "P", "P", "B", "B", "B", "B", "P", "P", "P", "P", "W", "W", "W", "W", "W", "W", "W", "W", "W", "W", "W", "W", "W", "W", "W", "W", "W", "W", "W", "W"], "cartesian_positions_angstrom": [[3.213, 6.406, -17.525], [3.213, 3.202, -17.525], [0.008, 3.202, -17.525], [0.008, 6.406, -17.525], [4.817, 4.804, -15.922], [4.817, 1.6, -15.922], [1.612, 4.804, -15.922], [1.612, 1.6, -15.922], [3.213, 0.005, -14.408], [0.009, 0.005, -14.408], [0.009, 3.21, -14.408], [3.213, 3.21, -14.408], [6.413, 1.606, -12.504], [3.208, 4.81, -12.504], [3.208, 1.606, -12.504], [6.413, 4.81, -12.504], [4.81, 1.604, -11.349], [4.81, 4.808, -11.348], [1.606, 4.809, -11.348], [1.605, 1.604, -11.348], [4.81, 3.206, -10.218], [4.81, 6.411, -10.218], [1.605, 6.411, -10.218], [1.606, 3.206, -10.218], [0.003, 6.411, -9.077], [3.207, 3.206, -9.077], [3.207, 6.411, -9.077], [6.412, 3.207, -9.077], [3.207, 1.604, -7.944], [6.412, 1.604, -7.944], [0.002, 4.808, -7.944], [3.206, 4.808, -7.944], [1.605, 1.603, -6.806], [4.808, 4.808, -6.807], [1.604, 4.807, -6.807], [4.81, 1.603, -6.806], [1.603, 0.0, -5.671], [1.604, 3.205, -5.671], [4.808, 0.0, -5.672], [4.808, 3.205, -5.671], [3.206, 3.205, -4.534], [3.206, 0.0, -4.535], [6.41, 3.205, -4.535], [6.41, 0.001, -4.534], [3.205, 4.807, -3.399], [3.205, 1.602, -3.399], [6.409, 4.807, -3.399], [6.409, 1.602, -3.399], [4.807, 1.602, -2.266], [4.807, 4.807, -2.266], [1.602, 1.602, -2.266], [1.602, 4.807, -2.266], [4.807, 3.205, -1.133], [4.807, 0.0, -1.133], [1.602, 3.205, -1.133], [1.602, 0.0, -1.133], [0.0, 0.0, 0.0], [0.0, 3.205, 0.0], [3.205, 0.0, 0.0], [3.205, 3.205, 0.0], [0.0, 1.602, 1.133], [0.0, 4.807, 1.133], [3.205, 1.602, 1.133], [3.205, 4.807, 1.133], [1.602, 4.807, 2.266], [1.602, 1.602, 2.266], [4.807, 4.807, 2.266], [4.807, 1.602, 2.266], [1.602, 0.0, 3.399], [1.602, 3.205, 3.399], [4.807, 0.0, 3.399], [4.807, 3.205, 3.399], [3.205, 3.204, 4.535], [3.204, -0.0, 4.535], [-0.0, 3.204, 4.535], [-0.0, -0.001, 4.535], [3.203, 4.806, 5.671], [3.204, 1.602, 5.671], [-0.001, 4.806, 5.671], [-0.001, 1.601, 5.671], [4.806, 4.806, 6.807], [1.601, 4.806, 6.807], [4.806, 1.601, 6.807], [1.601, 1.601, 6.807], [4.804, 6.408, 7.944], [4.804, 3.203, 7.944], [1.6, 6.408, 7.944], [1.6, 3.203, 7.944], [6.407, 6.407, 9.078], [6.406, 3.203, 9.078], [3.202, 3.203, 9.078], [3.202, 6.407, 9.078], [6.407, 1.6, 10.219], [6.407, 4.804, 10.219], [3.202, 1.6, 10.219], [3.202, 4.804, 10.219], [1.6, 1.601, 11.349], [4.804, 4.806, 11.349], [4.804, 1.602, 11.349], [1.6, 4.806, 11.349], [1.599, 3.205, 12.505], [4.803, 3.205, 12.505], [4.803, 6.41, 12.505], [1.599, 6.409, 12.505], [6.407, 3.177, 14.411], [3.202, 3.177, 14.411], [6.407, 6.382, 14.411], [3.202, 6.382, 14.411], [1.599, 1.57, 15.926], [1.599, 4.775, 15.926], [4.803, 4.775, 15.926], [4.803, 1.57, 15.926], [6.404, 6.378, 17.528], [6.404, 3.173, 17.528], [3.199, 3.173, 17.528], [3.199, 6.378, 17.528], [4.802, 4.776, 19.083], [4.802, 1.572, 19.083], [1.597, 4.776, 19.083], [1.597, 1.572, 19.083], [3.2, 6.38, 20.671], [3.2, 3.175, 20.671], [-0.005, 6.38, 20.671], [-0.005, 3.175, 20.671]]}, "structure_relaxed_in_r2scan": {"lattice_angstrom": [[6.409, 0.0, 0.0], [0.0, 6.409, 0.0], [1.593, 1.577, 39.732]], "species": ["W", "W", "W", "W", "W", "W", "W", "W", "W", "W", "W", "W", "P", "P", "P", "P", "B", "B", "B", "B", "P", "P", "P", "P", "B", "B", "B", "B", "P", "P", "P", "P", "B", "B", "B", "B", "P", "P", "P", "P", "B", "B", "B", "B", "P", "P", "P", "P", "B", "B", "B", "B", "P", "P", "P", "P", "B", "B", "B", "B", "P", "P", "P", "P", "B", "B", "B", "B", "P", "P", "P", "P", "B", "B", "B", "B", "P", "P", "P", "P", "B", "B", "B", "B", "P", "P", "P", "P", "B", "B", "B", "B", "P", "P", "P", "P", "B", "B", "B", "B", "P", "P", "P", "P", "W", "W", "W", "W", "W", "W", "W", "W", "W", "W", "W", "W", "W", "W", "W", "W", "W", "W", "W", "W"], "cartesian_positions_angstrom": [[3.21, 6.412, -17.53], [3.21, 3.208, -17.53], [0.006, 3.208, -17.53], [0.006, 6.412, -17.53], [4.812, 4.808, -15.901], [4.812, 1.604, -15.901], [1.608, 4.808, -15.901], [1.608, 1.604, -15.901], [3.21, 0.0, -14.409], [0.005, -0.0, -14.409], [0.005, 3.205, -14.408], [3.21, 3.205, -14.409], [6.412, 1.603, -12.498], [3.207, 4.808, -12.498], [3.207, 1.603, -12.498], [6.412, 4.808, -12.498], [4.81, 1.603, -11.357], [4.809, 4.807, -11.357], [1.605, 4.807, -11.357], [1.605, 1.603, -11.357], [4.809, 3.205, -10.223], [4.809, 6.41, -10.224], [1.605, 6.41, -10.223], [1.604, 3.205, -10.223], [0.002, 6.41, -9.086], [3.207, 3.205, -9.086], [3.207, 6.41, -9.086], [6.411, 3.205, -9.086], [3.206, 1.602, -7.95], [6.411, 1.602, -7.95], [0.002, 4.807, -7.95], [3.206, 4.807, -7.951], [1.604, 1.603, -6.812], [4.808, 4.807, -6.812], [1.604, 4.807, -6.812], [4.808, 1.603, -6.812], [1.603, 0.0, -5.675], [1.603, 3.205, -5.674], [4.808, 0.0, -5.675], [4.808, 3.205, -5.675], [3.205, 3.205, -4.537], [3.205, 0.0, -4.537], [6.41, 3.205, -4.537], [6.41, 0.0, -4.537], [3.205, 4.807, -3.399], [3.205, 1.602, -3.399], [6.409, 4.807, -3.399], [6.409, 1.602, -3.399], [4.807, 1.602, -2.266], [4.807, 4.807, -2.266], [1.602, 1.602, -2.266], [1.602, 4.807, -2.266], [4.807, 3.205, -1.133], [4.807, 0.0, -1.133], [1.602, 3.205, -1.133], [1.602, 0.0, -1.133], [0.0, 0.0, 0.0], [0.0, 3.205, 0.0], [3.205, 0.0, 0.0], [3.205, 3.205, 0.0], [0.0, 1.602, 1.133], [0.0, 4.807, 1.133], [3.205, 1.602, 1.133], [3.205, 4.807, 1.133], [1.602, 4.807, 2.266], [1.602, 1.602, 2.266], [4.807, 4.807, 2.266], [4.807, 1.602, 2.266], [1.602, 0.0, 3.399], [1.602, 3.205, 3.399], [4.807, 0.0, 3.399], [4.807, 3.205, 3.399], [3.204, 3.203, 4.537], [3.204, -0.001, 4.537], [-0.0, 3.204, 4.537], [-0.0, -0.001, 4.537], [3.204, 4.805, 5.675], [3.204, 1.601, 5.675], [-0.0, 4.805, 5.675], [-0.001, 1.601, 5.675], [4.806, 4.804, 6.812], [1.602, 4.804, 6.812], [4.806, 1.599, 6.812], [1.601, 1.599, 6.813], [4.806, 6.406, 7.951], [4.806, 3.201, 7.951], [1.601, 6.406, 7.952], [1.601, 3.201, 7.951], [6.408, 6.405, 9.087], [6.408, 3.2, 9.087], [3.203, 3.2, 9.086], [3.203, 6.404, 9.087], [6.408, 1.597, 10.224], [6.408, 4.801, 10.224], [3.203, 1.597, 10.224], [3.203, 4.801, 10.224], [1.6, 1.595, 11.358], [4.805, 4.8, 11.358], [4.805, 1.595, 11.358], [1.6, 4.8, 11.358], [1.6, 3.196, 12.5], [4.805, 3.196, 12.5], [4.805, 6.401, 12.5], [1.6, 6.401, 12.5], [6.407, 3.188, 14.411], [3.202, 3.188, 14.411], [6.407, 6.393, 14.411], [3.202, 6.393, 14.411], [1.6, 1.585, 15.903], [1.6, 4.789, 15.903], [4.804, 4.789, 15.903], [4.804, 1.585, 15.903], [6.407, 6.39, 17.533], [6.407, 3.185, 17.533], [3.202, 3.185, 17.533], [3.202, 6.39, 17.533], [4.804, 4.786, 19.068], [4.804, 1.582, 19.068], [1.599, 4.786, 19.068], [1.599, 1.582, 19.068], [3.201, 6.387, 20.668], [3.201, 3.182, 20.668], [-0.003, 6.387, 20.668], [-0.003, 3.182, 20.668]]}}], "notes_on_the_results": {"notes": ["in cell 1 the two interfaces together are rich in the semiconductor's anions, as the search could choose among a face's endings and add atoms; a real contact with fewer to draw on could have another barrier", "the chemical potentials given are in the middle of the range that the two crystals allow; the search could add or remove atoms at those, as if from a reservoir, and the interface energy includes what that gained; had the two crystals been their only source, with pure elements left over, the same cells would give about 1.8 J/m², or less if those elements reacted in turn", "at hole barriers under 0.37 eV the Fermi level is inside r²SCAN's own valence band, whose holes may hold the barrier up"]}, "run_times": ["structure search with the learned potential PET-MAD, 2 runs (120 to 124 atoms): 559 to 621 s each on 16 vCPUs (AMD EPYC).", "r²SCAN relaxation in our DFT code (124 atoms): 53 s on 16 vCPUs (AMD EPYC).", "r²SCAN single point in our DFT code (124 atoms): 269 s on 16 vCPUs (AMD EPYC)."]}